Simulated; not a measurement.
{"formula": "CsNaNbF6", "space_group": "P-31c", "property": "orbital make-up of the electronic states", "method": {"name": "r²SCAN, with Löwdin's projections of the states", "program": "our DFT code", "known_error": "In our tests on 61 crystals, our DFT code and VASP agreed within 0.05 eV on a centre and 1 point on a share nine times in ten, but another choice of orbitals often changes a share by 10 to 60% of itself, and typically moves a centre by 0.1 eV, or by 0.3 for an early metal's d and 0.7 for a metal's p."}, "notes": ["Our DFT code projects the states on free atoms' orbitals, made orthogonal by Löwdin's method, and our own script averages over energy, so counts and shares are approximate.", "A shell's centre is the mean energy of the middle 80% of its filled states, over all its element's atoms, and its marks are the means around their 10% and 90% points. Its count includes its share of the bonds, so a formally empty shell has one too.", "What a shell has below the lowest energy that is counted, as in the 2s bands of N, O and F, is left out, so its count can be short.", "Energies are from the valence-band top, and states are counted down to −12 eV, or −17 for Cs 5p. A shell may have gaps between its marks, so its centre is a mean and needn't be a level. Weight in a distant band can pull a mark far out, and the centre too.", "The shares of the highest filled and the lowest empty state are means over any states that are degenerate with them. Those within 0.3 eV can differ, since a flatter band nearby can outweigh that state.", "The rest of the states lies in shells that aren't named, such as most elements' outer s, or in no orbital, as between the atoms. Most metals' empty p shells aren't projected on, so their neighbours' counts and shares take in part of that weight.", "The empty d shell of Cs isn't projected on, so the other atoms' shares take in part of that weight.", "These states are calculated without spin–orbit coupling, which would split Cs 5p.", "The remaining notes are on the crystal's structure and ground state.", "r²SCAN can choose the wrong magnetic order, or give one to a crystal that really has none."], "caution": "The crystal's structure or ground state is in some doubt; see the notes after the results.", "values": {"filled_shells": {"Cs 5p": {"electrons_per_atom": 6.0, "centre_eV": -9.15, "lower_mark_eV": -9.3, "upper_mark_eV": -7.7}, "Nb 4d": {"electrons_per_atom": 2.5, "centre_eV": -5.71, "lower_mark_eV": -8.1, "upper_mark_eV": 0.0}, "F 2p": {"electrons_per_atom": 5.6, "centre_eV": -6.51, "lower_mark_eV": -7.8, "upper_mark_eV": -5.6}}, "shares_within_0.3_eV_of_the_valence_band_top_percent": {"Nb 4d": 74, "F 2p": 20, "the rest": 5}, "shares_within_0.3_eV_of_the_conduction_band_bottom_percent": {"Nb 4d": 76, "F 2p": 19, "the rest": 5}, "shares_of_the_highest_filled_state_percent": {"Nb 4d": 75, "F 2p": 21, "the rest": 4}, "shares_of_the_lowest_empty_state_percent": {"Nb 4d": 76, "F 2p": 18, "the rest": 6}, "other_spins_edge_below_the_valence_band_top_eV": 5.46, "other_spins_edge_above_the_conduction_band_bottom_eV": 0.45, "top_and_bottom_have_opposite_spins": false}, "structure": {"cell": {"a": 5.911, "c": 12.275}, "sites": [["Cs", "2b", 0, 0, 0], ["Na", "2c", "1/3", "2/3", 0.25], ["Nb", "2d", "2/3", "1/3", 0.25], ["F", "12i", 0.0371, 0.3969, 0.6631]], "relaxed_in": "r²SCAN", "starting_structure": "a calculated one from the Alexandria database"}, "ground_state": {"method": "r²SCAN", "program": "our DFT code", "energy_above_hull_meV_per_atom": 33, "magnetic_order": "ferromagnetic", "kind_of_order_is_decided_in_this_method": false}, "notes_on_the_results": {"notes": ["The highest energy at which Cs 5p holds most of the states is −9.09 eV, and the next band begins 0.90 eV above that.", "The remaining notes are on the crystal's structure and ground state.", "The magnetic order is undecided, since the lowest states are too close to rank with confidence.", "Without a U, the gap in r²SCAN of a compound with moments on an open d shell can be several times too narrow."]}, "run_times": {"this_property": ["Our DFT code, r²SCAN single point with density of states (18 atoms, 108 k-points, 605-point k-mesh for the density of states, spin-polarised): 66 s on 16 vCPUs (Intel Xeon)."]}}